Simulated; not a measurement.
{"formula": "GaAs", "space_group": "F-43m", "property": "point defect", "of": {"defect": "Br on As's site"}, "method": {"name": "r²SCAN supercell at one k-point, searched from several starting structures in PBEsol, corrected for its size, and set against HSE06's band edges", "program": "VASP 6.6.1, with our DFT code for the band edges and the permittivity, and pydefect 0.10.1 for the correction", "known_error": "This sort of defect wasn't checked systematically, but donors' levels deeper than 0.1 eV were 0.4 eV from measured ones on average, and anion vacancies' 0.6 eV; formation energies were 0.5 eV off for Schottky and Frenkel pairs, nearly all in halides, and a like calculation of neutral oxygen vacancies was 0.8 eV off."}, "notes": ["Br₂ is taken as no richer than at 1000 K and 1 bar, and all else is at 0 K.", "Only the nearest neighbours are listed, so longer bonds may be left out."], "caution": "Some of these results are doubtful; see the notes after them.", "structure": {"cell": {"a": 5.666}, "sites": [["Ga", "4a", 0, 0, 0], ["As", "4c", 0.25, 0.25, 0.25]], "relaxed_in": "r²SCAN", "starting_structure": "a measured one from the Crystallography Open Database"}, "values": {"host_band_gap_eV": 1.35, "stable_charges": [2, 1, 0], "further_charges_may_be_stable": true, "transition_levels": [{"charges": "+2/+1", "above_valence_band_eV": 1.23, "below_conduction_band_eV": 0.12}, {"charges": "+1/0", "above_valence_band_eV": null, "below_conduction_band_eV": null}], "formation_energy_with_fermi_level_at_valence_band_top_eV": {"+2": 0.37, "+1": 1.6, "0": null, "-2": 5.78}, "formation_energy_with_fermi_level_in_mid_gap_eV": 1.72, "growth_for_these_energies": {"favours_the_defect": "most", "chemical_potentials_from_elements_at_0_K_eV": {"Br": -1.31, "As": -0.91}, "in_equilibrium_with": ["elemental Ga", "solid GaBr₂ from Alexandria"]}, "unpaired_electrons": {"+2": 0, "+1": 1}}, "ground_state": {"method": "r²SCAN", "program": "our DFT code", "energy_above_hull_meV_per_atom": 0, "magnetic_order": "none"}, "notes_on_the_results": {"notes": ["Charges from +2 to −2 were calculated, in a supercell of 54 atoms whose images lie 12.0 Å apart. There, at one mean-value k-point, away from Γ, VASP relaxed 18 defect structures with PBEsol, and then, with r²SCAN, the best at each charge that the defect held. A relaxation stops, often at its first step in the second functional, once it is predicted to gain under 4 meV more in the first or 8 meV in the second, and that gain is counted. One that runs out of steps may have up to 50 meV left. The size correction (after Kumagai and Oba) uses a static permittivity of 13.6.", "Aligned by the mean electrostatic potential, HSE06's valence-band top lies 0.16 eV below r²SCAN's, and its conduction-band bottom 0.25 eV above r²SCAN's, whose gap is 0.94 eV with the supercell's settings. Unless it is said below, a deep level stays put while those edges move, so its depth changes by that edge's shift.", "With r²SCAN, VASP also ran the states that are stable or nearly so in a larger supercell, of 128 atoms whose images lie 16.0 Å apart, but at a charge of +1, a carrier that was held in the first cell didn't stay localised there. So they all keep the first cell's energies, of which that state's is less sure than usual.", "The level (+1/0) isn't given: a further electron may well be held like the one before it, but this method can't show how deeply. It isn't known whether the defect can turn negative.", "At a charge of +2, it has 4 Ga at 2.72 to 2.84 Å, where As had 4 Ga at 2.45 Å. At a charge of +1, with one unpaired electron and 47% of the atoms' spin on two Ga and one Br, it has 4 Ga at 2.67 to 2.74 Å, where As had 4 Ga at 2.45 Å.", "At a charge of −2 it or the atoms near it can rearrange, but the best such structure that was found misses being stable by 0.13 eV where it comes nearest: it has 3 Ga at 2.49 to 2.63 Å, where As had 4 Ga at 2.45 Å (of which 1 Ga is now 3.37 Å away), and lies 1.3 Å off the site, and 2 Ga atoms have moved 1.1 to 1.2 Å off their sites.", "These further numbers aren't settled. By r²SCAN's own states, at +2, +1, 0, −1 and −2, (+1/0) lies 0.19 eV inside the conduction band. At a charge of +1 the search for a trapped electron found one that is bound by 0.03 eV, but only 23% of it lies on its leading atom. The distortion that traps the electron costs 0.20 eV, so that its light would peak at 1.11 eV.", "These numbers aren't settled, and are only for information. With the Fermi level at the valence-band top, the formation energy came out at 2.95 eV or less at a charge of 0. A bound isn't a run's energy, but that of the next charge with a weakly bound carrier added.", "With the Fermi level at the valence-band top, the formation energy is 4.59 eV at a charge of −1. By these runs that charge is never stable, and in a larger cell the defect may not keep it.", "The functionals r²SCAN and DD-RSH-CAM agree that this defect can turn positive (a donor level), and that it is stable at a charge of +2, +1 and 0. A level counts here however deep it is, and needn't dope the crystal. Further charges may be stable in each. The defect has no settled list of charges in HSE06. The one level that can be compared is (+2/+1): r²SCAN and DD-RSH-CAM put it 91% and 93% of the way up their gaps, and differ by 2% of the gap. Levels that aren't settled in r²SCAN, HSE06 or DD-RSH-CAM are left out of this comparison, and the functionals may differ more on those. These results aren't independent: each hybrid starts from r²SCAN's structures and spins and tries no other charge, and r²SCAN takes HSE06's band edges.", "The remaining notes are on the crystal's structure and ground state.", "At its size, the gap in r²SCAN is typically 20 to 40% too narrow, by our tests, and can be under half the real one."]}, "run_times": {"this_property": ["Our DFT code, r²SCAN single point (2 atoms, 6×6×6 k-mesh): 3 s on 4 vCPUs (AMD EPYC).", "Our DFT code, HSE06 single point with band energies (2 atoms, 7×7×7 k-mesh, bands at 1 k-point): 8 s on 16 vCPUs (AMD EPYC).", "Our DFT code, r²SCAN single point with band energies (2 atoms, 7×7×7 k-mesh, bands at 4 k-points): 4 s on 4 vCPUs (AMD EPYC).", "Our DFT code, r²SCAN DFPT Γ-point phonons, permittivity and Born charges with their ground state (2 atoms, 8×8×8 k-mesh, further k-points of its own for the field's response): 16 s on 4 vCPUs (Intel Xeon).", "pydefect, finite-size charge corrections, 25 runs: 2 to 3 s each on 4 vCPUs (AMD EPYC), summing to 60 s.", "Its runs, timed or not, include those on the perfect crystal, and any on an element, but not those behind its hull of competing phases."]}}